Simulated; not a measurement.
{"formula": "C16H12I2N4", "space_group": "P2_1/c", "property": "effective masses", "method": {"name": "r²SCAN+rVV10 without spin–orbit coupling or phonons, as the bare bands' conductivity masses, averaged over each edge's carriers at 300 K", "program": "The DFT code and BoltzTraP2 26.3.1", "known_error": "We have no test on crystals of molecules or on bands as narrow as its electrons', whose masses depend strongly on the functional, and whose real carriers often hop as small polarons."}, "notes": ["A carrier's mass is the harmonic mean over directions.", "The distance to the next band is the least at one k-point, among the states within 0.1 eV of the edge.", "A density-of-states mass gives the effective density of states at 300 K, and can lie under the conductivity mass where a band isn't parabolic.", "Spin–orbit coupling on its heavy atoms can change the masses markedly.", "Values are capped at 50 mₑ. A heavier mass is only rough, and the interpolation's noise can make it far too light.", "Coordinates of k are in the reciprocal axes of the conventional cell."], "caution": "The crystal's structure or ground state is in some doubt; see the notes after the results.", "structure": {"cell": {"a": 10.03, "b": 9.406, "c": 8.608, "beta": 103.38}, "sites": [["C", "4e", 0.0084, 0.1143, 0.1043], ["C", "4e", 0.0693, 0.0045, 0.8781], ["C", "4e", 0.0778, 0.1192, 0.982], ["C", "4e", 0.2615, 0.5955, 0.8163], ["C", "4e", 0.3162, 0.6184, 0.6846], ["C", "4e", 0.3814, 0.1122, 0.3782], ["C", "4e", 0.4083, 0.519, 0.6503], ["C", "4e", 0.4412, 0.0998, 0.2491], ["H", "4e", 0.0173, 0.2032, 0.1862], ["H", "4e", 0.1383, 0.2125, 0.9699], ["H", "4e", 0.1891, 0.6707, 0.8464], ["H", "4e", 0.2884, 0.7111, 0.6094], ["H", "4e", 0.4062, 0.2023, 0.4588], ["H", "4e", 0.5132, 0.178, 0.2262], ["N", "4e", 0.2935, 0.0168, 0.4125], ["N", "4e", 0.465, 0.5497, 0.5187], ["I", "4e", 0.173, 0.0113, 0.6912]], "relaxed_in": "r²SCAN+rVV10", "starting_structure": "a measured one from the Crystallography Open Database"}, "values": {"electron_mass_mₑ": 16, "electron_masses_by_direction_mₑ": {"along c": 10, "along b": 13, "normal to the bc plane": "over 50"}, "electron_density_of_states_mass_mₑ": 13, "effective_density_of_conduction_states_at_300_K_per_cm3": 1.1e+21, "conduction_bottom_at": "near k = (0.07, 0, −0.19)", "distance_to_the_next_conduction_band_eV": 0.0, "hole_mass_mₑ": 2.3, "hole_masses_by_direction_mₑ": {"at 5° from c": 0.86, "at 5° from the normal to the bc plane": 9.2, "along b": "over 50"}, "hole_density_of_states_mass_mₑ": 5.9, "effective_density_of_valence_states_at_300_K_per_cm3": 3.6e+20, "valence_top_at": "near k = (0.39, 0, −0.5)", "distance_to_the_next_valence_band_eV": 0.0}, "ground_state": {"method": "r²SCAN+rVV10", "program": "dft", "energy_above_hull_meV_per_atom": 347, "magnetic_order": "none"}, "notes_on_the_results": {"notes": ["Electrons, whose edge lies at a point near k = (0.07, 0, −0.19): 10.2 mₑ along c, 12.8 along b and 88 normal to the bc plane, with a harmonic mean of 16.0. Their density-of-states mass, with all bands and valleys, is 12.7 mₑ. At the edge's own wavevector, the next band lies 0.11 eV higher. Among the states within 0.1 eV of the edge, that vertical distance falls to zero.", "Holes, whose edge lies at a point near k = (0.39, 0, −0.5): 0.86 mₑ at 5° from c, 9.16 at 5° from the normal to the bc plane and 82 along b, with a harmonic mean of 2.34. Their density-of-states mass, with all bands and valleys, is 5.90 mₑ. At the edge's own wavevector, the next band lies 0.02 eV lower. Among the states within 0.1 eV of the edge, that vertical distance falls to zero.", "The remaining notes are on the crystal's structure and ground state.", "Its volume ends 9% smaller than in the measured structure from which it began. The calculation leaves out thermal and zero-point expansion.", "In our tests on crystals of molecules, so narrow a gap in r²SCAN+rVV10 was typically 25 to 40% narrower than HSE06's, which may itself be too narrow."]}, "run_times": {"this_property": ["r²SCAN+rVV10 single point with band energies, 6 runs (68 atoms, 12 k-points): from 8 s (bands at 2 k-points) to 2.2 min (bands at 320 k-points) on 16 vCPUs (Intel Xeon), summing to 6.1 min.", "BoltzTraP2, band interpolation and Boltzmann transport (68 atoms, 6 bands, 429 irreducible k-points): 4 s on 4 vCPUs (AMD EPYC).", "Together these used 98 vCPU-minutes."]}}